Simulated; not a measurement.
{"material": "amorphous SiO₂/largely crystalline HfO₂ with an oxide layer of 50% Lu and 50% Pa", "family": "dipole layers between amorphous silica and largely crystalline hafnia", "design": {"dopant": "Lu", "codopant": "Pa", "share": 50}, "added_cations_1e14_per_cm2": {"Lu": 3.63, "Pa": 3.63}, "method": "Learned potentials made this structure. NEP89 quenched the two films, and PET-MAD relaxed them, and then, with every mass set to 25 u, melted the middle of the stack at 5000 K, held it at 3200 K for 4.5 ps, cooled it to 1400 K in 9 ps and then to 100 K, and relaxed it. r²SCAN at 500 eV (PAW, Γ point, dipole correction) then relaxed it for up to 12 steps, towards 0.12 eV/Å. Atoms tagged 0 stayed where the potentials put them, and those tagged 2 moved as one body. The undoped stacks' and crystalline oxides' values were calculated beforehand in the DFT code, with the same PAW files. A threshold shift is the vacuum step of a blank, which is the same stack with a layer of HfO₂, less this stack's.", "check_against_measurements": "This method missed its check: for six elements, differences between mean shifts were 0.32 V off, where 0.25 was allowed and predicting no change gives 0.44. That supports a large change's direction, and not its size. The other quantities are unchecked. No measured shift was compared for Lu. No measured shift was compared for Pa.", "limits": "There is no silicon channel, gate metal or fixed charge, and the layer was put at the interface by hand. The potentials have no explicit long-range electrostatics. PET-MAD's energies favour large dipoles more than r²SCAN's do, so it probably exaggerates differences between layers. The slab's free faces can set its gap. The melt's height is fixed by an assumed volume for each oxide, which the added thickness mostly repeats.", "note": "This is one small glass. Its step scatters from glass to glass by 0.6 to 1.2 V, depending on the layer, so only the mean of many is a prediction. A state's shares are as the DFT code divides it among the atoms, and another division would give other shares.", "zero_of_the_shifts": "The blank only adds HfO₂ to HfO₂, which should shift nothing, yet its vacuum step lies 0.26 ± 0.05 V from that of the stack with no layer, for an unknown cause. So the zero of these shifts is unsure by about that much, and those from the blank were mostly more negative than the measured ones.", "threshold_shift_of_all_cells_V": {"mean": 0.011, "standard_error": 0.061, "cells": 128, "mean_from_the_stack_with_no_layer": 0.276}, "r2SCAN": {"vacuum_step_hafnia_less_silica_eV": -0.54, "slab_gap_eV": 2.994, "highest_filled_state_shares": {"O": 0.87, "Si": 0.01, "Hf": 0.0, "Lu": 0.09, "Pa": 0.03}, "lowest_empty_state_shares": {"O": 0.08, "Si": 0.0, "Hf": 0.0, "Lu": 0.0, "Pa": 0.92}, "threshold_shift_V": -0.875, "largest_force_left_eV_per_angstrom": 0.082, "dopants": {"Lu": {"effective_coordination_number": 5.33, "oxygen_bond_angstrom": 2.195, "share_of_its_oxygens_on_Si": 0.29, "share_of_its_oxygens_on_Hf": 0.67}, "Pa": {"effective_coordination_number": 4.91, "oxygen_bond_angstrom": 2.14, "share_of_its_oxygens_on_Si": 0.37, "share_of_its_oxygens_on_Hf": 0.53}}, "Si_O_Si_bridges": 41, "oxygens_on_one_Si": 14, "O_O_bonds": 0}, "structure_from_the_learned_potentials": {"cell_angstrom": [10.5, 10.5, 29.0], "elements": "O O O O O Si Si O Si Si Si O Si Si O O O Si O Si Si O O Si Si Si O O O O O Si O O O O O O O O Si O O O Si O O O O O O O O Si O O O Si Si O Si Si Si O Si O Si O O O O O Hf O O O Hf O Hf O O O O O O O Hf O O O Hf Hf O O O O Hf O O O O O O Hf Hf O Hf O Hf O O Hf O O Hf Hf O O Hf O Hf O Hf O Hf O Hf O O Hf O Hf O O Hf O O O O O O O Hf Hf Lu O O O O O O O O O O Pa Lu O O Lu O Pa O O O Pa Pa Lu", "tags": "101011000000111100101101001100010011001110100001010111001011010010110110211222221212112212212221212111111112222111222112211211122212121221211211111111111111111111111111", "positions_angstrom": [[10.402, 6.01, 11.612], [6.463, 9.793, 5.045], [8.001, 4.95, 12.221], [7.145, 3.904, 5.426], [7.294, 0.027, 12.722], [9.437, 0.929, 8.842], [5.062, 9.721, 5.883], [4.737, 3.018, 5.969], [2.286, 0.317, 5.963], [1.471, 7.931, 7.232], [6.609, 5.971, 8.318], [3.157, 4.156, 7.699], [1.508, 5.764, 11.574], [8.866, 5.852, 11.21], [1.321, 8.318, 8.826], [8.212, 7.386, 11.246], [5.326, 6.929, 7.944], [5.747, 4.28, 6.161], [9.031, 2.418, 16.573], [3.699, 2.698, 7.159], [1.304, 9.695, 9.73], [4.777, 0.153, 14.08], [3.79, 0.089, 5.327], [1.591, 3.665, 13.812], [8.681, 3.822, 5.994], [6.807, 9.943, 8.312], [10.268, 10.31, 9.619], [0.032, 8.653, 13.361], [4.597, 8.189, 5.774], [6.177, 4.528, 7.712], [0.676, 4.201, 8.338], [3.521, 1.476, 9.637], [8.748, 3.639, 7.614], [8.982, 10.395, 5.106], [2.139, 5.439, 10.072], [5.508, 4.897, 13.322], [1.889, 9.407, 6.674], [8.011, 6.479, 7.598], [9.632, 2.362, 9.586], [7.729, 0.694, 8.965], [2.166, 4.172, 9.039], [4.516, 2.015, 8.378], [6.737, 1.14, 17.707], [9.978, 0.842, 7.322], [9.97, 1.032, 5.706], [5.452, 10.163, 7.422], [8.366, 7.775, 5.283], [2.539, 2.803, 9.852], [2.732, 6.909, 6.98], [2.076, 7.11, 12.256], [0.962, 0.732, 5.099], [2.453, 0.263, 9.269], [4.55, 0.996, 10.753], [8.149, 1.082, 16.858], [9.45, 2.54, 5.347], [2.49, 1.681, 6.836], [6.533, 6.269, 9.909], [7.912, 9.303, 5.624], [1.508, 8.614, 12.7], [6.604, 9.063, 9.695], [9.066, 6.73, 6.338], [6.666, 7.707, 10.731], [4.341, 6.862, 6.634], [4.889, 5.607, 5.729], [6.864, 4.103, 12.988], [9.337, 5.275, 5.656], [9.682, 3.851, 8.894], [1.504, 9.4, 11.276], [0.046, 7.358, 6.668], [5.594, 8.012, 11.88], [8.984, 4.984, 9.808], [7.828, 9.237, 7.258], [9.621, 9.408, 22.415], [9.404, 2.383, 20.099], [4.128, 2.387, 20.34], [0.234, 0.658, 22.135], [6.953, 7.657, 23.506], [5.801, 2.408, 23.945], [4.362, 2.406, 22.425], [2.993, 9.399, 23.888], [4.087, 9.413, 20.219], [0.549, 5.908, 23.951], [1.399, 4.209, 18.214], [5.802, 5.911, 23.945], [6.806, 9.562, 19.766], [4.102, 0.836, 18.262], [6.954, 4.158, 23.511], [2.992, 5.902, 23.899], [2.196, 2.162, 13.644], [0.235, 4.156, 22.138], [9.619, 2.408, 22.418], [7.903, 7.684, 19.764], [2.956, 0.656, 21.94], [5.482, 4.156, 22.129], [2.993, 2.398, 23.904], [9.311, 9.454, 20.254], [9.62, 5.908, 22.414], [6.497, 8.459, 14.658], [0.55, 2.405, 23.955], [4.635, 5.844, 16.622], [4.092, 4.068, 18.421], [1.585, 5.959, 20.004], [1.643, 2.388, 19.975], [2.725, 0.567, 19.797], [4.762, 8.532, 13.688], [9.708, 8.989, 16.069], [3.204, 7.405, 16.466], [5.483, 7.654, 22.12], [4.364, 5.904, 22.424], [2.959, 7.644, 21.939], [8.24, 2.411, 23.883], [5.413, 5.856, 18.615], [1.798, 1.876, 16.279], [4.139, 5.885, 20.286], [1.702, 7.653, 23.524], [1.7, 4.153, 23.531], [8.209, 4.158, 21.926], [6.598, 4.162, 18.208], [0.129, 5.933, 18.513], [8.209, 0.662, 21.926], [6.95, 0.658, 23.508], [0.064, 5.727, 16.404], [8.005, 0.623, 19.869], [8.241, 9.408, 23.876], [8.005, 4.185, 19.788], [6.84, 2.364, 20.06], [5.343, 2.487, 18.684], [2.957, 4.145, 21.947], [0.551, 9.405, 23.952], [4.366, 9.404, 22.417], [1.551, 7.513, 17.806], [1.702, 0.654, 23.526], [4.723, 2.654, 15.29], [0.237, 7.658, 22.13], [2.721, 4.167, 19.851], [5.802, 9.408, 23.938], [8.241, 5.912, 23.878], [9.4, 5.82, 20.293], [8.212, 7.656, 21.923], [1.569, 9.284, 19.926], [3.878, 6.973, 14.553], [5.48, 0.658, 22.123], [4.433, 4.697, 14.995], [2.692, 7.666, 19.86], [6.588, 0.946, 11.064], [4.027, 7.558, 18.337], [3.859, 9.229, 16.3], [6.873, 5.88, 20.098], [6.59, 2.679, 12.243], [2.661, 9.269, 13.65], [2.516, 4.499, 14.869], [6.533, 7.548, 18.225], [9.312, 7.489, 18.376], [7.444, 3.585, 14.455], [0.038, 3.755, 14.255], [9.118, 4.676, 15.569], [5.252, 9.385, 18.285], [9.304, 4.351, 18.197], [7.837, 0.353, 15.471], [0.052, 9.226, 18.263], [1.808, 4.417, 12.386], [8.609, 8.694, 14.475], [9.087, 0.415, 18.046], [1.25, 0.56, 18.294], [8.535, 6.47, 14.723], [0.29, 2.411, 18.207], [3.126, 0.969, 15.171], [6.527, 1.404, 14.171]]}, "structure_after_r2SCAN": {"cell_angstrom": [10.5, 10.5, 29.0], "elements": "O O O O O Si Si O Si Si Si O Si Si O O O Si O Si Si O O Si Si Si O O O O O Si O O O O O O O O Si O O O Si O O O O O O O O Si O O O Si Si O Si Si Si O Si O Si O O O O O Hf O O O Hf O Hf O O O O O O O Hf O O O Hf Hf O O O O Hf O O O O O O Hf Hf O Hf O Hf O O Hf O O Hf Hf O O Hf O Hf O Hf O Hf O Hf O O Hf O Hf O O Hf O O O O O O O Hf Hf Lu O O O O O O O O O O Pa Lu O O Lu O Pa O O O Pa Pa Lu", "tags": "101011000000111100101101001100010011001110100001010111001011010010110110211222221212112212212221212111111112222111222112211211122212121221211211111111111111111111111111", "positions_angstrom": [[10.726, 6.169, 11.376], [6.463, 9.793, 5.045], [8.569, 4.972, 12.303], [7.145, 3.904, 5.426], [7.453, 0.05, 12.424], [9.481, 0.902, 8.853], [5.062, 9.721, 5.883], [4.737, 3.018, 5.969], [2.286, 0.317, 5.963], [1.471, 7.931, 7.232], [6.609, 5.971, 8.318], [3.157, 4.156, 7.699], [1.803, 5.794, 11.446], [9.172, 5.902, 11.14], [1.346, 8.31, 8.825], [8.413, 7.367, 11.117], [5.326, 6.929, 7.944], [5.747, 4.28, 6.161], [9.809, 2.127, 16.35], [3.699, 2.698, 7.159], [1.381, 9.681, 9.729], [5.306, 0.045, 14.078], [3.79, 0.089, 5.327], [2.001, 3.579, 13.629], [8.681, 3.822, 5.994], [6.807, 9.943, 8.312], [10.347, 10.312, 9.637], [0.514, 8.409, 13.353], [4.597, 8.189, 5.774], [6.177, 4.528, 7.712], [0.676, 4.201, 8.338], [3.526, 1.486, 9.642], [8.748, 3.639, 7.614], [8.982, 10.395, 5.106], [2.353, 5.461, 9.938], [6.083, 4.9, 13.21], [1.889, 9.407, 6.674], [8.011, 6.479, 7.598], [9.653, 2.344, 9.58], [7.767, 0.69, 8.921], [2.181, 4.157, 9.005], [4.516, 2.015, 8.378], [7.426, 0.894, 17.26], [9.978, 0.842, 7.322], [9.97, 1.032, 5.706], [5.452, 10.163, 7.422], [8.366, 7.775, 5.283], [2.499, 2.776, 9.815], [2.732, 6.909, 6.98], [2.511, 7.078, 12.109], [0.962, 0.732, 5.099], [2.518, 0.242, 9.23], [4.558, 1.088, 10.781], [8.917, 0.804, 16.602], [9.45, 2.54, 5.347], [2.49, 1.681, 6.836], [6.596, 6.256, 9.902], [7.912, 9.303, 5.624], [1.949, 8.543, 12.623], [6.662, 9.02, 9.656], [9.066, 6.73, 6.338], [6.838, 7.686, 10.7], [4.341, 6.862, 6.634], [4.889, 5.607, 5.729], [7.421, 4.059, 12.967], [9.337, 5.275, 5.656], [9.701, 3.825, 8.882], [1.691, 9.391, 11.26], [0.046, 7.358, 6.668], [5.849, 7.954, 11.913], [9.07, 4.982, 9.793], [7.828, 9.237, 7.258], [10.46, 9.025, 22.226], [10.234, 2.003, 19.924], [4.962, 2.019, 20.141], [1.073, 0.275, 21.946], [7.792, 7.274, 23.317], [6.64, 2.025, 23.756], [5.201, 2.023, 22.236], [3.832, 9.016, 23.698], [4.916, 9.05, 20.024], [1.388, 5.525, 23.762], [2.18, 3.862, 18.076], [6.641, 5.528, 23.756], [7.622, 9.259, 19.459], [4.887, 0.48, 18.061], [7.793, 3.775, 23.322], [3.831, 5.519, 23.71], [2.639, 2.085, 13.41], [1.074, 3.773, 21.949], [10.458, 2.025, 22.228], [8.648, 7.366, 19.578], [3.795, 0.273, 21.751], [6.321, 3.773, 21.94], [3.832, 2.015, 23.715], [10.11, 9.106, 20.064], [10.459, 5.525, 22.225], [7.086, 8.294, 14.548], [1.389, 2.022, 23.766], [5.305, 5.532, 16.426], [4.886, 3.696, 18.2], [2.415, 5.608, 19.844], [2.467, 2.013, 19.743], [3.53, 0.211, 19.607], [5.244, 8.418, 13.791], [10.41, 8.709, 16.083], [3.862, 7.078, 16.361], [6.322, 7.271, 21.93], [5.204, 5.521, 22.235], [3.798, 7.261, 21.75], [9.08, 2.029, 23.694], [6.196, 5.5, 18.401], [2.316, 1.797, 16.088], [4.968, 5.498, 20.086], [2.541, 7.27, 23.335], [2.539, 3.77, 23.342], [9.048, 3.775, 21.737], [7.405, 3.837, 17.986], [0.931, 5.563, 18.384], [9.048, 0.279, 21.737], [7.789, 0.275, 23.319], [0.75, 5.386, 16.286], [8.846, 0.286, 19.72], [9.08, 9.025, 23.686], [8.8, 3.835, 19.612], [7.66, 1.982, 19.792], [6.134, 2.127, 18.452], [3.796, 3.762, 21.758], [1.39, 9.022, 23.763], [5.205, 9.021, 22.228], [2.267, 7.196, 17.696], [2.541, 0.271, 23.337], [5.199, 2.503, 14.984], [1.076, 7.275, 21.941], [3.541, 3.808, 19.666], [6.641, 9.025, 23.749], [9.08, 5.529, 23.689], [10.237, 5.37, 20.124], [9.051, 7.273, 21.734], [2.378, 8.956, 19.787], [4.341, 6.73, 14.413], [6.319, 0.275, 21.934], [4.918, 4.547, 14.755], [3.485, 7.331, 19.713], [6.646, 1.082, 10.936], [4.791, 7.219, 18.167], [4.599, 8.836, 16.036], [7.68, 5.537, 19.884], [7.065, 2.702, 12.163], [3.115, 9.238, 13.536], [2.992, 4.366, 14.644], [7.314, 7.188, 17.999], [10.09, 7.116, 18.278], [7.966, 3.446, 14.406], [0.475, 3.579, 14.155], [9.679, 4.399, 15.62], [6.009, 9.034, 18.048], [10.089, 3.966, 18.027], [8.661, 0.106, 15.165], [0.804, 8.896, 18.134], [2.031, 4.418, 12.236], [9.209, 8.362, 14.574], [9.818, 0.154, 17.84], [2.061, 0.196, 18.056], [9.036, 6.25, 14.894], [1.084, 2.056, 18.011], [3.624, 0.914, 14.902], [7.123, 1.251, 14.054]]}, "run_times": ["melt and quench of 2 cells with the learned potential PET-MAD, 64 runs (168 atoms): 2,762 to 5,632 s each on 4 vCPUs (AMD EPYC, Intel Xeon).", "r²SCAN relaxation, 128 runs (168 atoms): 359 to 2,607 s each on 16 vCPUs (AMD EPYC, Intel Xeon).", "HSE06 single point, 4 runs (168 atoms): 468 to 1,078 s each on 16 vCPUs (AMD EPYC, Intel Xeon)."]}